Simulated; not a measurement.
{"formula": "V8Mn", "space_group": "I4/mmm", "property": "surface energy and work function", "of": {"face": "(1 0 0)", "termination": "3 V, with V2Mn at 1.46 Å beneath it as cut"}, "method": {"name": "r²SCAN on a slab", "program": "dft"}, "notes": ["The cut breaks 61.2 V–V (2.56 to 3.00 Å) and 7.7 V–Mn (2.97 Å) bonds per nm², for the two new faces together.", "The slab is bare and stoichiometric. A learned potential (PET-OMat) chose its cut and starting positions, from which r²SCAN relaxed it.", "The remaining notes are on the crystal's structure and ground state.", "r²SCAN can give a metal moments that are too large, or that the real one lacks, and can choose the wrong order."], "caution": "Some of these results are doubtful; see the notes after them.", "values": {"surface_energy_J_per_m2": null, "work_function_eV": null}, "structure": {"cell": {"a": 8.902, "c": 2.936}, "sites": [["V", "8h", 0.3372, 0.3372, 0], ["V", "8i", 0.3337, 0, 0], ["Mn", "2a", 0, 0, 0]], "relaxed_in": "r²SCAN", "starting_structure": "a calculated one from the Alexandria database", "slab": {"atoms": 27, "thickness_A": 13.4, "surface_cell": {"a": 2.94, "b": 8.9, "gamma": 90.0}}}, "ground_state": {"method": "r²SCAN", "program": "dft", "energy_above_hull_meV_per_atom": 14, "magnetic_order": "ferrimagnetic", "kind_of_order_is_decided_in_this_method": false}, "notes_on_the_results": {"notes": ["The slab, or the cell that it's set against, may not have kept the crystal's state of spins and orbitals. So its figures are unreliable, and none is given as a value.", "The remaining notes are on the crystal's structure and ground state.", "The magnetic order is undecided, since the lowest states are too close to rank with confidence."], "on_the_method": {"known_error": "None applies, since it gives no value."}}, "run_times": {"this_property": ["The learned potential PET-OMat, first guess at the structure, which DFT may not use (9 atoms): 9 s on 4 vCPUs (Intel Xeon).", "The learned potential PET-OMat, screening and relaxations of candidate slabs, 4 runs (at most 96 atoms): from 46 s (1 face) to 1.9 min (11 faces) on 16 vCPUs, summing to 4.9 min.", "r²SCAN relaxation in a fixed cell, 5 runs (spin-polarised, cell with vacuum): from 64 s (18 atoms, 78 k-points, 6 steps) to 27 min (72 atoms, 26 k-points, 10 steps) on 16 vCPUs, summing to 61 min.", "r²SCAN single point, 9 runs (spin-polarised): from 60 s (18 atoms, 171 k-points, cell with vacuum) to 17 min (72 atoms, 38 k-points, cell with vacuum) on 16 vCPUs, summing to 46 min.", "Together these used 30 vCPU-hours.", "These runs were for 5 cuts of its faces together."]}}